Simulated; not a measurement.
{"formula": "Ca3MgPt8", "space_group": "R3m", "property": "Bader charges", "method": {"name": "r²SCAN, with Bader's analysis of the density", "program": "our DFT code", "known_error": "In our tests on over 100 crystals, our DFT code's and VASP's mean charges of an element differed by 0.01 e in the median, and by about 0.3 e at most, in perchlorates, where our DFT code's match a calculation with all the electrons."}, "notes": ["A Bader charge is not an oxidation state: in a salt it's usually smaller, and in an alloy it also counts how the atoms share the space.", "Our own script averages the atoms' charges, and gives any maximum of the density on a bond between two like atoms of a non-metal or metalloid to those atoms.", "Electrons between the atoms, as in an electride, count as an atom's unless the density has a maximum there.", "The values leave out spin–orbit coupling."], "values": {"mean_charges_e": {"Ca": 1.42, "Mg": 1.61, "Pt": -0.73}, "mean_basin_volumes_Å3": {"Ca": 12.6, "Mg": 6.9, "Pt": 21.8}}, "structure": {"cell": {"a": 5.371, "c": 26.35}, "sites": [["Ca", "3a", 0, 0, 0], ["Ca", "3a", 0, 0, 0.1267], ["Ca", "3a", 0, 0, 0.5045], ["Mg", "3a", 0, 0, 0.6283], ["Pt", "3a", 0, 0, 0.314], ["Pt", "3a", 0, 0, 0.8144], ["Pt", "9b", 0.166, 0.834, 0.8989], ["Pt", "9b", 0.1679, 0.8321, 0.3965]], "relaxed_in": "r²SCAN", "starting_structure": "a calculated one from the Alexandria database"}, "ground_state": {"method": "r²SCAN", "program": "our DFT code", "energy_above_hull_meV_per_atom": 25, "magnetic_order": "none"}, "run_times": {"this_property": ["Our DFT code, r²SCAN single point with Bader charges (12 atoms, 500 k-points): 55 s on 4 vCPUs (AMD EPYC)."]}}